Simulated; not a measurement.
{"formula": "CoPdIrO6", "space_group": "P-31c", "property": "band gap", "method": {"name": "HSE06, without phonons or spin–orbit coupling", "program": "dft", "known_error": "In our tests on 44 magnetic insulators of 3d metals, HSE06 missed the measured gap, mostly an edge of absorption, by 0.7 eV on average, and was usually too wide."}, "notes": ["The least direct gap is taken within one spin.", "HSE06's band edges were sought on its k-mesh, at points where the ground state's bands lie at or near their edges, and where its own levels pointed to a narrower gap. So a place that symmetry doesn't fix is usually taken from those bands, and is only rough.", "HSE06 with spin–orbit coupling isn't set up here for magnets.", "Spin–orbit coupling, which is left out, may change this gap.", "An atomic sphere holds only a third to three quarters of a 4d or 5d ion's spin.", "Coordinates of k are in the reciprocal axes of the conventional cell.", "The remaining notes are on the crystal's structure and ground state.", "The magnetic orders were compared without spin–orbit coupling, which is strong on Ir, and can change which is lowest.", "r²SCAN+U can choose the wrong magnetic order, or give one to a crystal that really has none."], "caution": "Some of these results are doubtful; see the notes after them.", "values": {"band_gap_eV": 0.84, "gap_type": "indirect", "valence_top_at": "near k = (0.64, −0.31, 0.23)", "conduction_bottom_at": "near k = (0.33, 0.33, 0.34)", "least_direct_gap_eV": 0.9, "least_direct_gap_at": "near k = (0.66, −0.32, 0.23)", "band_gap_with_spin_orbit_eV": null, "sizes_of_the_largest_moments_within_atomic_spheres_μB": {"Co": 2.56, "Ir": 1.11, "O": 0.18}}, "structure": {"cell": {"a": 5.067, "c": 8.695}, "sites": [["Co", "2b", 0, 0, 0], ["Pd", "2c", "1/3", "2/3", 0.25], ["Ir", "2d", "2/3", "1/3", 0.25], ["O", "12i", 0.0092, 0.3534, 0.6283]], "relaxed_in": "r²SCAN+U (U = 2.3 eV on Co)", "starting_structure": "a calculated one from the Alexandria database"}, "ground_state": {"method": "r²SCAN+U", "program": "dft", "energy_above_hull_meV_per_atom": 84, "band_gap_eV": 0.0, "band_gap_with_spin_orbit_eV": 0.0, "magnetic_order": "ferrimagnetic", "kind_of_order_is_decided_in_this_method": false}, "notes_on_the_results": {"notes": ["Both edges belong to the spin of the positive moments.", "HSE06 can hold up moments and open a false gap in a compound of a 4d or 5d metal that is really a metal, as many ruthenates and molybdates are.", "The structure was relaxed as a metal's, since r²SCAN+U leaves it no gap.", "The remaining notes are on the crystal's structure and ground state.", "The Co and Ir ions lie on a symmetry axis and, by a rough count from the net moment, may have their d level partly filled, and no run started from a Jahn–Teller distortion that alternates from ion to ion. So r²SCAN+U could have missed a gap that needs such a distortion, or an order of the orbitals or charges.", "The crystal comes out as a metal with its U, which suits insulators: a U favours moments, and an order of charges or orbitals that would open a gap can be missed.", "Spin–orbit coupling takes the ground state's density of states at the Fermi level from 0.09 to 0.22 per eV per atom."]}, "run_times": {"this_property": ["HSE06 single point with band energies, 5 runs (18 atoms, 75 k-points, spin-polarised): from 2.0 min (bands at 6 k-points) to 4.6 min (bands at 18 k-points) on 16 vCPUs (Intel Xeon), summing to 15 min.", "PBEsol+U single point, 6 runs (18 atoms, 18 k-points, spin-polarised): 13 to 26 s each on 4 vCPUs (Intel Xeon), summing to 1.9 min.", "PBEsol+U search for the lowest filling of the orbitals (18 atoms, 18 k-points, spin-polarised, light settings): 75 s on 4 vCPUs (Intel Xeon).", "Together these used 4.1 vCPU-hours."]}}